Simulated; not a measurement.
{"formula": "Co8RhS8", "space_group": "Fm-3m", "property": "dilute substitutional solute", "of": {"solute": "N", "on_the_site_of": "S"}, "method": {"name": "r²SCAN supercell, relaxed in a fixed cell and corrected for its strain", "program": "dft", "known_error": "In pure non-magnetic metals, plain r²SCAN missed 22 measured heats of solution by 0.13 eV on average and up to 0.5, 32 changes of volume by 0.6 Å³ and up to 3.8, with transition metals' the worst, and 18 bindings with a vacancy by 0.07 eV and up to 0.2, and all three heats at saturation were 0.3 to 0.7 eV too high; no compound was checked; no magnet was checked in this functional."}, "notes": ["An element's sites are numbered in the order in which the structure lists them.", "The remaining notes are on the crystal's structure and ground state.", "r²SCAN puts the magnetic metals Cr, Fe and Co too low in energy beside many of their compounds, so this crystal's energy above the hull may be too high."], "caution": "The crystal's structure or ground state is in some doubt; see the notes after the results.", "values": {"replaces": "S", "site": ["S", "8c", 0.25, 0.25, 0.25], "heat_of_solution_from_its_element_eV": 0.51, "chemical_potential_of_the_replaced_atom_for_that_heat_from_its_element_eV": -1.02, "heat_of_solution_at_saturation_eV": 0.51, "change_of_volume_Å3_per_solute_atom": -5.9}, "structure": {"cell": {"a": 9.83}, "sites": [["Co", "32f", 0.3739, 0.3739, 0.3739], ["Rh", "4a", 0, 0, 0], ["S", "8c", 0.25, 0.25, 0.25], ["S", "24e", 0.2438, 0, 0]], "relaxed_in": "r²SCAN", "starting_structure": "a calculated one from the Materials Project"}, "ground_state": {"method": "r²SCAN", "program": "dft", "energy_above_hull_meV_per_atom": 12, "magnetic_order": "antiferromagnetic", "kind_of_order_is_decided_in_this_method": false}, "notes_on_the_results": {"notes": ["One atom of N took the place of one of S in an antiferromagnetic supercell of 68 atoms that repeats every 9.8 Å, and the atoms were relaxed in the fixed cell. Each of three unlike sites was calculated.", "Its heat of solution on S1 is 0.51 eV, counted from N₂ molecules. That is for the growth of the host that favours the solute most, with a chemical potential, counted from the element at 0 K, of −1.02 eV for S, in equilibrium with elemental Co and solid CoS from our own calculations. The heat would be 1.42 eV on S2 and 1.47 eV on S2. None of the compounds of N that were calculated would form first in that growth, so the heat at saturation is the same. The higher the heat at saturation, the less dissolves there. The other elements' sites weren't calculated, and may be cheaper.", "With the N on S1, relaxing moves the nearest atoms: 4 Co by 0.28 Å inwards. The N stays on the site, and as nearest neighbours has 4 Co at 1.83 Å. By the cell's stress and the host's bulk modulus, each atom of N would shrink the crystal by 5.9 Å³, or 42% of a mean atom's volume. The N has next to no moment.", "On S2 the N would change the volume by +0.6 Å³, and has 4 Co at 1.87 Å and 1 Rh at 2.95 Å. On S2 it would change the volume by −0.9 Å³, and has 4 Co at 1.87 Å and 1 Rh at 2.94 Å.", "No site between the atoms was calculated. Each cell was relaxed again after the N had been pushed 0.3 Å off its place, so that no symmetry could hold it. That relaxation gained 0.04 eV for the lone N on S2, but a later run or check failed there, so the results above leave that out. A lower form may still have been missed. Zero-point motion and the entropy of vibrations are left out.", "The remaining notes are on the crystal's structure and ground state.", "The magnetic order is undecided, since the lowest states are too close to rank with confidence. DFT often gives a metal weak moments that the real one lacks, so this one's may not be real."]}, "run_times": {"this_property": ["Choice of a supercell: 2 s on 16 vCPUs (AMD EPYC).", "r²SCAN single point, 8 runs (spin-polarised): from 25 s (17 atoms, 600 k-points) to 20 min (68 atoms, 150 k-points) on 16 vCPUs (AMD EPYC), summing to 44 min.", "r²SCAN relaxation in a fixed cell, 10 runs (68 atoms, 3×3×3 k-mesh, spin-polarised): from 86 s (4 steps) to 14 min (7 steps) on 16 vCPUs (AMD EPYC), summing to 52 min.", "Together these used 26 vCPU-hours.", "Its runs, timed or not, include those on the perfect crystal, but not any shared ones behind its elements' energies and its competing phases."]}}